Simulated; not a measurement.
{"material": "amorphous W₆₄Mo₃₆", "family": "amorphous metals", "design": {"base": "W", "second": "Mo", "second_percent": 36, "third": null, "third_percent": 0, "fourth": null, "fourth_percent": 0}, "nominal_atomic_percent": {"Mo": 36.0, "W": 64.0}, "method": "One cell of this glass, which learned potentials quenched from the melt and DFT then relaxed. One cell's values scatter about the glass's. So fast a quench leaves more disorder than a real glass has, and the composition may really crystallise or unmix. VASP then calculated the cells in r²SCAN at one k-point, without spin. A cell counts as relaxed if no force is over 0.15 eV/Å. For the moduli, our DFT code relaxed the atoms of this cell further, to a tolerance of 0.01 eV/Å, in r²SCAN at one k-point, at VASP's volume and with spin treated as in VASP. No atom moved by more than 0.02 Å. Our DFT code then relaxed the atoms again under each of six strains, at ±1%. A cell gives no moduli if an atom then moves by over 0.15 Å. One k-point is coarse for a metal, so a finer mesh could move the moduli either way. The moduli are Voigt's averages, an upper bound. Neighbours are counted within the mean of their solid-angle shells, and their means are over the atoms. The mean bond length averages each kind of bond's median. The formation energy is from the elements' crystals and molecules, whose runs had their own cutoff and k-meshes, with no correction.", "check_against_measurements": {"summary": "Against measurements on amorphous metals, this method's mean error, and its root-mean-square error in a change, were: density 3% high and 9% (31 cases); Young's modulus 9% low and 17% (58 cases, and 2 with no value). Over amorphous materials of all sorts, they were 1% high and 2% for 50 bond lengths, and 1% high and 13% for 53 coordination numbers. No formation energy or thermal conductivity was compared. Magnetisations were compared almost only for alloys rich in Fe, Co and Ni. The spins start parallel, so a dilute alloy can keep a moment here and really be no ferromagnet, as Co₄₅Y₅₅ did, with 0.12 T. Moduli for which DFT relaxed the atoms under strain, as here, weren't compared with measurements. In those that were, a learned potential proposed how the atoms shift, which relaxes them less fully, and so gives stiffer values. So this record's method is probably further below measured moduli, on average, than that comparison shows.", "properties": {"density": {"bar": "missed, with an error in a change of 9%, against a bar of 5.5% and 80% for predicting no change", "least_change_taken_as_resolved": "10%"}, "Young's modulus": {"bar": "unchecked", "least_change_taken_as_resolved": "22%"}}}, "atoms_in_the_cell": {"Mo": 36, "W": 64}, "density_g_per_cm3": 15.453, "youngs_modulus_gpa": 172.001, "mean_coordination": 12.92, "mean_bond_length_angstrom": 2.894, "formation_energy_ev_per_atom": 0.409, "bulk_modulus_gpa": 265.792, "shear_modulus_gpa": 61.775, "failures": [], "structure_from_the_learned_potential": {"cubic_cell_side_angstrom": 11.78, "positions_angstrom": {"Mo": [[5.292, 0.812, 8.542], [2.995, 9.553, 4.553], [6.126, 10.372, 10.043], [3.249, 5.199, 6.856], [3.798, 10.212, 8.188], [11.64, 9.996, 4.522], [11.201, 11.664, 11.059], [8.678, 3.101, 0.921], [7.235, 4.19, 11.012], [1.216, 9.509, 0.138], [8.454, 0.212, 9.091], [11.372, 4.159, 9.437], [1.125, 4.86, 5.041], [1.359, 2.192, 9.951], [3.597, 2.732, 8.304], [4.479, 0.306, 5.853], [5.714, 6.578, 6.3], [7.077, 1.3, 6.713], [1.538, 11.082, 9.719], [6.105, 5.191, 4.204], [2.113, 1.657, 0.543], [4.972, 11.102, 3.308], [5.84, 8.104, 8.611], [0.932, 10.372, 6.827], [7.141, 11.017, 4.754], [0.749, 6.697, 10.49], [10.467, 5.466, 6.753], [3.144, 8.116, 6.943], [8.055, 6.612, 7.537], [3.713, 4.261, 3.891], [11.76, 7.094, 1.179], [2.88, 11.019, 1.515], [0.393, 0.164, 2.28], [8.982, 7.666, 1.571], [10.727, 10.102, 8.974], [9.968, 5.355, 11.491]], "W": [[4.9, 1.328, 1.208], [11.348, 0.894, 8.294], [5.617, 10.658, 0.736], [1.022, 3.108, 2.899], [5.218, 3.47, 6.441], [1.387, 8.691, 2.764], [10.489, 4.863, 2.331], [2.216, 0.693, 7.488], [9.675, 2.563, 7.332], [8.534, 6.343, 4.502], [11.314, 2.432, 0.438], [1.77, 5.912, 2.711], [2.757, 6.819, 0.287], [10.231, 2.099, 2.854], [10.47, 3.869, 4.859], [6.627, 10.643, 7.49], [3.321, 4.003, 1.05], [5.881, 2.141, 4.262], [4.716, 6.164, 2.106], [10.628, 9.713, 1.689], [6.472, 8.008, 3.525], [11.003, 7.087, 3.812], [4.657, 2.966, 10.705], [5.15, 5.753, 11.244], [9.176, 9.023, 4.136], [1.1, 7.558, 5.518], [11.558, 1.227, 5.434], [6.179, 8.093, 0.509], [0.908, 4.579, 0.329], [5.921, 3.616, 1.597], [1.927, 0.042, 4.519], [1.14, 8.62, 8.785], [8.078, 3.732, 3.376], [3.867, 8.663, 1.913], [3.678, 9.248, 10.826], [8.684, 1.663, 4.93], [10.497, 8.435, 11.025], [3.822, 0.294, 10.586], [9.709, 11.477, 3.555], [8.725, 4.715, 8.918], [7.372, 1.032, 2.428], [5.177, 9.29, 5.71], [0.825, 3.355, 7.31], [8.449, 9.059, 8.785], [8.384, 9.95, 11.345], [7.006, 2.758, 8.825], [6.863, 1.17, 11.207], [5.63, 5.07, 8.706], [3.647, 6.972, 4.424], [3.523, 7.035, 9.217], [2.704, 2.534, 5.568], [9.516, 11.117, 6.516], [1.053, 6.106, 7.836], [10.438, 8.331, 6.588], [3.281, 1.76, 3.076], [9.516, 2.37, 10.258], [7.795, 4.126, 6.216], [9.308, 0.381, 0.806], [2.572, 4.633, 9.81], [7.663, 8.623, 6.186], [7.839, 6.954, 10.536], [10.378, 6.914, 8.951], [7.687, 10.054, 2.18], [7.487, 5.722, 1.58]]}}, "structure_relaxed_by_dft": {"cubic_cell_side_angstrom": 11.782, "positions_angstrom": {"Mo": [[5.261, 0.8, 8.475], [2.894, 9.638, 4.723], [6.057, 10.402, 9.953], [3.227, 5.218, 6.926], [3.776, 10.179, 8.11], [11.635, 10.069, 4.522], [11.225, 11.64, 11.016], [8.712, 3.066, 0.872], [7.256, 4.132, 10.981], [1.2, 9.467, 0.193], [8.485, 0.145, 9.049], [11.328, 4.163, 9.436], [1.178, 4.891, 5.115], [1.446, 2.208, 9.921], [3.594, 2.687, 8.273], [4.5, 0.301, 5.778], [5.685, 6.543, 6.217], [7.041, 1.303, 6.66], [1.51, 11.064, 9.737], [6.136, 5.185, 4.183], [2.133, 1.697, 0.558], [4.953, 11.088, 3.287], [5.83, 7.993, 8.819], [0.923, 10.285, 6.886], [7.146, 11.014, 4.719], [0.689, 6.701, 10.535], [10.502, 5.496, 6.696], [3.241, 7.951, 7.019], [8.021, 6.586, 7.453], [3.706, 4.287, 3.924], [11.712, 7.096, 1.21], [2.836, 11.084, 1.447], [0.396, 0.145, 2.211], [8.951, 7.668, 1.505], [10.652, 10.102, 8.926], [9.973, 5.379, 11.479]], "W": [[4.911, 1.33, 1.197], [11.337, 0.905, 8.286], [5.583, 10.672, 0.687], [1.019, 3.179, 2.872], [5.211, 3.482, 6.406], [1.376, 8.619, 2.886], [10.52, 4.883, 2.29], [2.205, 0.645, 7.43], [9.649, 2.574, 7.273], [8.588, 6.261, 4.382], [11.313, 2.395, 0.39], [1.74, 5.878, 2.732], [2.738, 6.837, 0.366], [10.274, 2.09, 2.814], [10.502, 3.847, 4.847], [6.58, 10.614, 7.404], [3.328, 4.023, 1.076], [5.827, 2.091, 4.215], [4.71, 6.177, 2.09], [10.64, 9.728, 1.657], [6.514, 7.928, 3.423], [11.028, 7.052, 3.916], [4.621, 2.978, 10.699], [5.151, 5.67, 11.192], [9.188, 8.976, 4.038], [1.128, 7.547, 5.607], [11.496, 1.177, 5.54], [5.981, 8.064, 0.335], [0.935, 4.544, 0.285], [5.915, 3.632, 1.602], [1.85, 0.085, 4.476], [1.11, 8.605, 8.828], [8.105, 3.687, 3.315], [3.848, 8.76, 1.978], [3.594, 9.368, 10.849], [8.692, 1.606, 4.876], [10.466, 8.453, 10.981], [3.79, 0.343, 10.522], [9.678, 11.456, 3.415], [8.755, 4.67, 8.847], [7.368, 1.015, 2.374], [5.203, 9.183, 5.569], [0.804, 3.306, 7.375], [8.345, 9.006, 8.753], [8.279, 9.83, 11.323], [6.996, 2.742, 8.802], [6.845, 1.163, 11.158], [5.603, 5.023, 8.643], [3.615, 6.974, 4.408], [3.448, 7.123, 9.494], [2.685, 2.571, 5.591], [9.536, 11.081, 6.44], [1.066, 6.068, 7.919], [10.406, 8.368, 6.559], [3.279, 1.8, 3.06], [9.523, 2.32, 10.19], [7.864, 4.095, 6.124], [9.21, 0.344, 0.656], [2.56, 4.629, 9.867], [7.67, 8.609, 6.096], [7.857, 6.867, 10.525], [10.329, 6.931, 8.891], [7.632, 10.03, 2.117], [7.448, 5.711, 1.529]]}}, "run_times": ["tight r²SCAN relaxation in our DFT code, 5 runs (100 atoms): 44 to 97 s each on 16 vCPUs (AMD EPYC, Intel Xeon).", "r²SCAN relaxations in our DFT code at a strain of each sign, 28 runs (100 atoms): 62 to 164 s each on 16 vCPUs (AMD EPYC, Intel Xeon)."]}